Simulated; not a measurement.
{"formula": "Y2Be2SiO7", "space_group": "P-42_1m", "property": "band gap under pressure", "method": {"name": "r²SCAN, from cells of slightly less and more volume with the shape and atoms relaxed, at 0 K", "program": "dft", "known_error": "In our tests of r²SCAN on nine mostly stiff crystals without moments, the gap's dE/d ln V was on average 1.0 eV from the measured one and its dE/dP 7 meV per GPa, though a soft crystal's error per GPa can be many times that."}, "notes": ["The remaining notes are on the crystal's structure and ground state.", "The gap in r²SCAN is typically 20 to 30% too narrow, by our tests."], "structure": {"cell": {"a": 7.285, "c": 4.754}, "sites": [["Y", "4e", 0.1591, 0.6591, 0.4932], ["Be", "4e", 0.3631, 0.8631, 0.0407], ["Si", "2a", 0, 0, 0], ["O", "2c", 0, 0.5, 0.8186], ["O", "4e", 0.3584, 0.8584, 0.7087], ["O", "8f", 0.0814, 0.1626, 0.8007]], "relaxed_in": "r²SCAN", "starting_structure": "a measured one from the Crystallography Open Database"}, "values": {"gap_slope_with_pressure_meV_per_GPa": 25.0, "gap_slope_with_log_volume_eV": -4.3, "least_direct_gap_slope_with_log_volume_eV": -3.99, "hydrostatic_bulk_modulus_GPa": 172}, "ground_state": {"method": "r²SCAN", "program": "dft", "energy_above_hull_meV_per_atom": 0, "band_gap_eV": 5.91, "magnetic_order": "none"}, "notes_on_the_results": {"notes": ["With 2% less and more volume (steps of 0.02 in ln V), and the shape and atoms relaxed, the pressure changes by +3.58 and −3.30 GPa, which is a bulk modulus of 172 GPa. Each 1% of volume changes a by 0.31% and c by 0.38%.", "The r²SCAN gap changes by +84 meV when squeezed and by −88 meV when stretched, so dE/d ln V is −4.30 eV and dE/dP is 25.0 meV per GPa.", "The least direct gap changes by +79 meV when squeezed and by −81 meV when stretched, so its dE/d ln V is −3.99 eV and its dE/dP is 23.2 meV per GPa."]}, "run_times": {"this_property": ["r²SCAN relaxation in a fixed cell, 5 runs (24 atoms, 144 k-points): from 11 s (1 step) to 20 s (4 steps) on 16 vCPUs (AMD EPYC), summing to 80 s.", "r²SCAN single point with band energies, 2 runs (24 atoms, 48 k-points, bands at 31 k-points): 26 to 28 s each on 4 vCPUs (AMD EPYC).", "r²SCAN single point with band energies (24 atoms, 48 k-points, bands at 31 k-points): 9 s on 16 vCPUs (AMD EPYC).", "Together these used 27 vCPU-minutes."]}}